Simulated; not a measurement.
{"formula": "ZnVO3", "space_group": "Pnma", "property": "Bader charges", "method": {"name": "r²SCAN+U (U = 1 eV on V), with Bader's analysis of the density", "program": "our DFT code", "known_error": "In our tests on over 100 crystals, our DFT code's and VASP's mean charges of an element differed by 0.01 e in the median, and by about 0.3 e at most, in perchlorates, where our DFT code's match a calculation with all the electrons."}, "notes": ["Sites are numbered by element in the order of the structure's list, and are given only where an element's atoms differ by 0.05 e or more.", "A Bader charge is not an oxidation state: in a salt it's usually smaller, and in an alloy it also counts how the atoms share the space.", "Our own script averages the atoms' charges, and gives any maximum of the density on a bond between two like atoms of a non-metal or metalloid to those atoms.", "The remaining notes are on the crystal's structure and ground state.", "r²SCAN+U can choose the wrong magnetic order, or give one to a crystal that really has none.", "A U can give moments to a compound with one d electron that really has none, as it does the metal SrVO₃, and VO₂, whose ions really pair."], "caution": "The crystal's structure or ground state is in some doubt; see the notes after the results.", "values": {"mean_charges_e": {"Zn": 1.38, "V": 2.23, "O": -1.2}, "charges_of_unlike_sites_e": {"O1": -1.24, "O2": -1.18}, "mean_basin_volumes_Å3": {"Zn": 8.9, "V": 6.8, "O": 10.8}}, "structure": {"cell": {"a": 5.065, "b": 7.505, "c": 5.073}, "sites": [["Zn", "4c", 0.0327, 0.25, 0.4917], ["V", "4a", 0, 0, 0], ["O", "4c", 0.4281, 0.25, 0.3886], ["O", "8d", 0.1912, 0.5612, 0.3317]], "relaxed_in": "r²SCAN+U (U = 1 eV on V)", "starting_structure": "a calculated one from the Alexandria database"}, "ground_state": {"method": "r²SCAN+U", "program": "our DFT code", "energy_above_hull_meV_per_atom": 73, "magnetic_order": "antiferromagnetic"}, "notes_on_the_results": {"notes": ["The remaining notes are on the crystal's structure and ground state.", "Another structure of this formula, one built by analogy with a form of MgVO₃, in space group Cmcm, lies 68 meV per atom below the crystal."]}, "run_times": {"this_property": ["Our DFT code, r²SCAN+U single point with Bader charges (20 atoms, 192 k-points, spin-polarised): 38 s on 16 vCPUs (AMD EPYC)."]}}